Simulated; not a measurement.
{"formula": "CaY2MgO", "space_group": "P4/mmm", "property": "plasma frequency and Fermi velocity", "method": {"name": "r²SCAN", "program": "The DFT code and BoltzTraP2 26.3.1", "known_error": "In our tests on 28 metals, its plasma frequencies missed the measured ones by 13% in the median and were mostly too high, most of all in the magnets Fe and FeSn, at 1.7 and 2.6 times the measured."}, "notes": ["BoltzTraP2 interpolated the bands from 180 irreducible k-points. The sums over the Fermi surface are at 300 K, without spin–orbit coupling. The plasma frequency is Drude's, unscreened. All electrons are taken to have one mean free path λ, which isn't calculated. Correlations that make electrons heavier are left out."], "structure": {"cell": {"a": 4.842, "c": 4.949}, "sites": [["Ca", "1a", 0, 0, 0], ["Y", "2e", 0, 0.5, 0.5], ["Mg", "1c", 0.5, 0.5, 0], ["O", "1b", 0, 0, 0.5]], "relaxed_in": "r²SCAN", "starting_structure": "a calculated one from the Alexandria database"}, "values": {"plasma_frequency_eV": 2.05, "rms_fermi_velocity_1e5_m_per_s": 2.13, "resistivity_times_mean_free_path_1e-16_ohm_m2": 27.2, "lowest_plasma_frequency_eV": 1.15, "highest_plasma_frequency_eV": 2.37, "resistivity_times_mean_free_path_along_best_axis_1e-16_ohm_m2": 20.5, "resistivity_times_mean_free_path_along_worst_axis_1e-16_ohm_m2": 78.6}, "ground_state": {"method": "r²SCAN", "program": "dft", "energy_above_hull_meV_per_atom": 87, "magnetic_order": "none"}, "notes_on_the_results": {"notes": ["The plasma frequency is 2.37 eV in the ab plane and 1.15 along c, with a root mean square of 2.05. On their own k-mesh, these sums have 0.82 states per eV and atom at the Fermi level.", "The resistivity times λ is 20.5 × 10⁻¹⁶ Ω m² in the ab plane and 78.6 along c, with a harmonic mean of 27.2."]}, "run_times": {"this_property": ["r²SCAN single point with band energies, 3 runs (5 atoms, 360 k-points): from 9 s (bands at 70 k-points) to 15 s (bands at 320 k-points) on 4 vCPUs (AMD EPYC), summing to 35 s.", "BoltzTraP2, band interpolation and Boltzmann transport, 2 runs (5 atoms, 5 bands): 3 s (70 irreducible k-points) and 3 s (180 irreducible k-points) on 4 vCPUs (AMD EPYC).", "Together these used 2.7 vCPU-minutes."]}}